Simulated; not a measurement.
{"formula": "LiNpBr6", "space_group": "R-3", "property": "magnetic ground state among collinear orders", "method": {"name": "r²SCAN+rVV10", "program": "dft", "known_error": "On compounds of Ce, Yb and the actinides in our tests, it told rightly whether a magnet has a net moment or is an antiferromagnet in 29 of 41, and gave moments to 30 of 43 that have no magnetic order."}, "notes": ["The moments are spins alone, and a site's is that within a sphere whose radius is about 0.4 of its atom's shortest bond.", "The values with spin–orbit coupling rest on a further run, with no atom moved and the spins started along c. All the others leave it out. A small change in an actinide's spin doesn't show that the coupling matters little.", "A partly filled 5f shell has several states in r²SCAN, and a calculation can end in one that is up to 0.1 eV per atom above the lowest, with another gap and another ranking of the magnetic orders.", "The moments on neptunium are the spins alone, without the orbital moment, which opposes the spin and is usually as large or larger. The real moments on neptunium, and their order, may be quite different, or they may vanish.", "r²SCAN puts the filled 5f levels of neptunium too high and the empty ones too low, so the real gap may be much wider than r²SCAN's, as it was by 1.5 to 2 eV in our tests of three dioxides.", "With spin–orbit coupling a gap in r²SCAN+rVV10 is usually too narrow, so it needn't be nearer the real one than the gap without."], "caution": "Some of these results are doubtful; see the notes after them.", "values": {"magnetic_order": "antiferromagnetic", "kind_of_order_is_decided_in_this_method": true, "net_moment_μB_per_formula_unit": 0.0, "site_moments_μB": {"Np": [2.39, -2.39], "Br": [0.07, -0.07]}, "with_spin_orbit": {"sizes_of_spin_moments_μB": {"Np": 2.21}}, "without_it_on_the_same_k_points": {"sizes_of_spin_moments_μB": {"Np": 2.39}}, "list_of_orders": [{"order": "the ground state's order (spins opposed in 2/3 of the Np–Np pairs at 6.67 Å and 1/3 at 7.32 Å)", "energy_meV_per_magnetic_atom": -1.2}, {"order": "spins opposed in 2/3 of the Np–Np pairs at 6.67 Å and 2/3 at 7.32 Å", "energy_meV_per_magnetic_atom": -0.8}, {"order": "parallel spins", "energy_meV_per_magnetic_atom": 0}, {"order": "spins opposed in none of the Np–Np pairs at 6.67 Å and all at 7.32 Å", "energy_meV_per_magnetic_atom": 1.5}]}, "structure": {"cell": {"a": 6.668, "c": 18.672}, "sites": [["Li", "3a", 0, 0, 0], ["Np", "3b", 0, 0, 0.5], ["Br", "18f", 0.0076, 0.3389, 0.2505]], "relaxed_in": "r²SCAN+rVV10", "starting_structure": "a calculated one from the Open Quantum Materials Database"}, "ground_state": {"method": "r²SCAN+rVV10", "program": "dft", "energy_above_hull_meV_per_atom": 53}, "notes_on_the_results": {"notes": ["By their coarse meshes of k-points, the list's energies can be several meV off.", "Spins are opposed in 2/3 of the Np–Np pairs at 6.67 Å and in 1/3 at 7.32 Å. The spins form alternating (101) layers, 5.5 Å apart. With its spins parallel, the net moment is 2.00 μB per formula unit, which counts the spin outside the spheres too.", "This is the lowest state found from five collinear starts. The list's distances and energies, per Np, are from rougher runs with fewer k-points, on the structure relaxed from parallel spins. With the full k-points, and relaxed only where that promised a gain, this state lies 1.2 meV per Np below parallel spins. Relaxing this order promised next to no gain, so its structure is the one to which the parallel start relaxed. The list leaves out the state without moments, which lies at +1077.", "A run with spin–orbit coupling can settle in several states, so it was started both afresh and from the saved density of a run without the coupling. The start from the density gives the values with the coupling, since it ended 8 meV per Np atom below the fresh start, which had a gap of 0.59 eV. These starts can't rule out a still lower state. Each run that read the density was on the DFT code, and its time includes a repeat of the run that saved it."]}}